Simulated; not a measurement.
{"formula": "Y8SnSb5", "space_group": "I-4", "property": "Bader charges", "method": {"name": "r²SCAN+rVV10, with Bader's analysis of the density", "program": "our DFT code", "known_error": "In our tests on over 100 crystals, our DFT code's and VASP's mean charges of an element differed by 0.01 e in the median, and by about 0.3 e at most, in perchlorates, where our DFT code's match a calculation with all the electrons."}, "notes": ["A Bader charge is not an oxidation state: in a salt it's usually smaller, and in an alloy it also counts how the atoms share the space.", "Our own script averages the atoms' charges, and gives any maximum of the density on a bond between two like atoms of a non-metal or metalloid to those atoms.", "Electrons between the atoms, as in an electride, count as an atom's unless the density has a maximum there.", "The values leave out spin–orbit coupling."], "caution": "The crystal's structure or ground state is in some doubt; see the notes after the results.", "values": {"mean_charges_e": {"Y": 1.5, "Sn": -2.14, "Sb": -1.97}, "mean_basin_volumes_Å3": {"Y": 18.1, "Sn": 41.2, "Sb": 40.8}}, "structure": {"cell": {"a": 9.197, "c": 9.213}, "sites": [["Y", "8g", 0.0715, 0.1774, 0.3018], ["Y", "8g", 0.0723, 0.3206, 0.9466], ["Sn", "2a", 0, 0, 0], ["Sb", "2c", 0, 0.5, 0.25], ["Sb", "8g", 0.1241, 0.2502, 0.624]], "relaxed_in": "r²SCAN+rVV10", "starting_structure": "a calculated one from the Alexandria database"}, "ground_state": {"method": "r²SCAN+rVV10", "program": "our DFT code", "energy_above_hull_meV_per_atom": 40, "magnetic_order": "ferromagnetic"}, "notes_on_the_results": {"notes": ["The remaining notes are on the crystal's structure and ground state.", "DFT often gives a metal weak moments that the real one lacks, so this one's may not be real."]}, "run_times": {"this_property": ["Our DFT code, r²SCAN+rVV10 single point with Bader charges (14 atoms, 256 k-points, spin-polarised): 1.7 min on 16 vCPUs (AMD EPYC)."]}}